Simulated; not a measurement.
{"formula": "SrGa2O4", "space_group": "P2_1", "property": "doping limits", "method": {"name": "r²SCAN supercells of the charged native defects, at one k-point, corrected for their size, and set against HSE06's band edges", "program": "VASP 6.6.1, with our DFT code for the band edges and the permittivity, and pydefect 0.10.1 for the correction", "known_error": "Where two crystals' limits differed by 0.75 eV or more, the one with the lower value had reached the higher measured carrier density in 26 of 26 p-type pairs, mostly against three oxides, and 36 of 47 n-type ones, and in wide gaps the limits can be too hopeful by 0.7 eV or more."}, "notes": ["The limits are from vacancies of Sr, Ga and O; interstitial Sr, Ga and O; the antisites O on Sr, O on Ga, Sr on O, Ga on O, Ga on Sr and Sr on Ga. Of the sites of Ga and O, only three each were calculated. Net charges are in brackets, with any spin. With its electrons paired, each is taken at its usual charges, or, if it has none, at growing charges of both signs, up to one that is too great for it, and beyond 4 only as far as its ions' full charges lead. Unpaired electrons are tried where one of those states has a level for them. A listed state needn't be the defect's stable one anywhere in the gap, and at a high charge may include carriers that the host traps beside it. The supercell has 56 atoms, and its images lie 9.7 Å apart. There, at one mean-value k-point, away from Γ, VASP relaxed 141 defect structures with PBEsol, and then, with r²SCAN, each defect's best at each charge that it held. A relaxation stops, often at its first step in the second functional, once it is predicted to gain under 4 meV more in the first or 8 meV in the second, and that gain is counted. One that runs out of steps may have up to 50 meV left. The size correction (after Kumagai and Oba) uses a static permittivity of 7.8 to 11.1 by axis.", "A limit is the Fermi level at which the first of these native defects costs nothing, and says nothing of whether a dopant dissolves or is shallow.", "Aligned by the mean electrostatic potential, HSE06's valence-band top lies 0.77 eV below r²SCAN's, and its conduction-band bottom 0.34 eV above r²SCAN's, whose gap is 3.70 eV with the supercell's settings. HSE06 can make a gap this wide too narrow, and both limits too hopeful. In our tests the limits were up to 0.7 eV too hopeful in main-group oxides and nitrides, and the gaps fell shortest in salts, while those of titanates and a tantalate were about right. The chemical potentials are bounded by the crystal's competing phases, calculated in our DFT code with r²SCAN at 0 K, and by O₂ at 1000 K and 1 bar, with free energies from CODATA and the NIST-JANAF tables. Any lower form of its own formula is ignored.", "The remaining notes are on the crystal's structure and ground state.", "The gap in r²SCAN is typically 20 to 30% too narrow, by our tests."], "caution": "The crystal's structure or ground state is in some doubt; see the notes after the results.", "structure": {"cell": {"a": 5.316, "b": 8.984, "c": 8.496, "beta": 93.77}, "sites": [["Sr", "2a", 0.1964, 0, 0.0361], ["Sr", "2a", 0.2459, 0.008, 0.49], ["Ga", "2a", 0.1927, 0.6756, 0.3242], ["Ga", "2a", 0.2239, 0.6726, 0.7159], ["Ga", "2a", 0.2694, 0.3449, 0.2024], ["Ga", "2a", 0.2942, 0.333, 0.8094], ["O", "2a", 0.0627, 0.7931, 0.852], ["O", "2a", 0.0894, 0.4841, 0.7298], ["O", "2a", 0.0961, 0.7361, 0.5201], ["O", "2a", 0.1165, 0.1568, 0.7898], ["O", "2a", 0.3419, 0.4925, 0.3469], ["O", "2a", 0.3694, 0.4075, 0.0103], ["O", "2a", 0.3944, 0.8293, 0.2699], ["O", "2a", 0.4293, 0.1685, 0.2643]], "relaxed_in": "r²SCAN", "starting_structure": "a guess, made by putting other elements into another crystal's structure, and relaxing or resizing it with learned potentials"}, "values": {"host_band_gap_eV": 4.81, "p_type_limit_above_valence_band_eV": null, "n_type_limit_below_conduction_band_eV": null, "growth_for_these_limits": "the best for each doping"}, "ground_state": {"method": "r²SCAN", "program": "our DFT code", "energy_above_hull_meV_per_atom": 7, "magnetic_order": "none"}, "notes_on_the_results": {"notes": ["p-type limit: not settled, since the whole cell rearranged around one form of Ga on O (5+), which might pin first. The structures that did settle put it at 1.21 eV or more, counted from the valence-band top into the gap. With the Fermi level at that value, interstitial Sr (2+) and interstitial Ga (3+) cost nothing. This is with chemical potentials, counted from the elements at 0 K, of −5.58 eV for Sr, −3.60 eV for Ga and −1.10 eV for O, in equilibrium with O₂ gas at 1000 K and 1 bar.", "In that growth, with the Fermi level at the valence-band top, the formation energies, in the order in which the donors would pin it, are −2.42 eV for interstitial Sr (2+), −3.63 eV for interstitial Ga (3+), −1.43 eV for the O vacancy (2+), −1.54 eV for the O vacancy (3+, spin 1/2), −2.38 eV for Ga on O (5+), −1.70 eV for Sr on O (4+), −1.48 eV for Ga on O (4+, spin 1/2), −0.64 eV for interstitial Ga (2+, spin 1/2), −0.38 eV for Ga on O (3+), 0.13 eV for Sr on O (3+, spin 1/2), 0.37 eV for Ga on Sr (+), 1.21 eV for Sr on O (2+), 2.08 eV for Ga on O (2+, spin 1/2), 1.83 eV for interstitial Ga (+), 4.15 eV for O on Ga (2+, spin 3/2), 2.35 eV for the O vacancy (+, spin 1/2), 4.68 eV for Ga on O (+) and 4.83 eV for O on Ga (+, spin 1). For O on Sr (2+), O on Sr (3+), O on Sr (+), O on Ga (3+), a lower form of Sr on O (4+) and a lower form of Ga on Sr (+) there is only a rough estimate from PBEsol, by which each would pin the Fermi level later. Interstitial Sr (2+) has 7 O at 2.41 to 2.90 Å and 2 Ga at 2.89 Å.", "n-type limit: not settled, since the whole cell rearranged around one form of O on Sr (4−), which might pin first. The structures that did settle put it at −0.35 eV or more, counted from the conduction-band bottom into the gap. Only with the Fermi level at that value would interstitial O (2−) cost nothing. This is with chemical potentials, counted from the elements at 0 K, of −2.84 eV for Sr, 0.00 eV for Ga and −3.58 eV for O, in equilibrium with elemental Ga and solid Sr₃Ga₄O₉ from the Materials Project.", "In that growth, with the Fermi level at the conduction-band bottom, the formation energies, in the order in which the acceptors would pin it, are 0.69 eV for interstitial O (2−), 0.93 eV for the Sr vacancy (2−), 2.40 eV for the Ga vacancy (3−), 3.46 eV for O on Sr (4−), 4.61 eV for O on Ga (5−), 1.29 eV for Ga on Sr (−), 5.29 eV for O on Ga (4−, spin 1/2), 4.68 eV for Ga on O (3−), 4.72 eV for O on Sr (3−, spin 1/2), 1.62 eV for Sr on Ga (−), 4.41 eV for the Ga vacancy (2−, spin 1/2), 6.82 eV for O on Ga (3−), 2.63 eV for Ga on O (−), 2.64 eV for interstitial O (−, spin 1/2), 5.81 eV for O on Sr (2−), 8.03 eV for O on Ga (2−, spin 1/2), 4.97 eV for the Sr vacancy (−, spin 1/2), 8.32 eV for O on Sr (−, spin 1/2) and 9.57 eV for O on Ga (−). Where a defect costs more at a greater charge, by these energies it never takes that charge with the Fermi level in the gap. For Sr on O (2−) there is only a rough estimate from PBEsol, by which it would pin the Fermi level later. Interstitial O (2−) has 2 Ga at 1.96 to 2.03 Å and 1 Sr at 2.54 Å, and one O atom has moved 0.7 Å away from it.", "O on Sr (4+) and Ga on Sr (2+) are left out, since each doesn't hold that charge here, and takes electrons from the valence band or from distant atoms. Sr on O (4−) and Ga on O (2−) are left out, since each doesn't hold that charge here, and gives electrons to the conduction band or to distant atoms. Whether a defect holds a charge was tested only in PBEsol or r²SCAN, so a state that is left out might be held with the Fermi level between r²SCAN's band edge and HSE06's. A hole or an electron in a wide orbital that is made of a band's own states is taken to move with that band's edge from r²SCAN to HSE06. The formation energies above include that change, which is 0.77 eV for the Sr vacancy (−, spin 1/2).", "The remaining notes are on the crystal's structure and ground state.", "The crystal lies 7 meV per atom above another structure of this formula, one from the Materials Project in space group P2_1/c."]}, "run_times": {"this_property": ["Our DFT code, r²SCAN single point (28 atoms, 24 k-points): 35 s on 4 vCPUs (Intel Xeon).", "Our DFT code, HSE06 single point (28 atoms, 16 k-points): 3.2 min on 16 vCPUs (Intel Xeon).", "Our DFT code, r²SCAN single point with band energies (28 atoms, 54 k-points, bands at 4 k-points): 11 s on 16 vCPUs (AMD EPYC).", "Our DFT code, r²SCAN DFPT Γ-point phonons, permittivity and Born charges with their ground state (28 atoms, 24 k-points, further k-points of its own for the field's response): 6.7 min on 16 vCPUs (Intel Xeon).", "pydefect, finite-size charge corrections, 185 runs: 1 to 4 s each on 4 vCPUs, summing to 6.5 min.", "Our DFT code, r²SCAN DFPT permittivity and Born charges with their ground state (28 atoms, 24 k-points, further k-points of its own for the field's response): 62 s on 16 vCPUs (Intel Xeon).", "Our DFT code, RPA@r²SCAN dielectric matrix at one q-point with its ground state (28 atoms, 2 k-points, 1,689 empty bands, 150 eV screening cutoff): 92 s on 16 vCPUs (Intel Xeon).", "Our DFT code, DD-RSH-CAM single point (28 atoms, 16 k-points): 4.0 min on 16 vCPUs (Intel Xeon).", "Its runs, timed or not, include those on the perfect crystal, and any on an element, but not those behind its hull of competing phases."]}}